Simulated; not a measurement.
{"formula": "RbCoF3", "space_group": "Pm-3m", "property": "the optical frequencies, with the atoms that move in each", "method": {"name": "lattice dynamics at Γ, starting from the crystal as relaxed in optB86b-vdW", "program": "VASP 6.6.1", "run_in": "optB86b-vdW", "as_run": ["VASP calculated the vibrations at Γ from displacements in optB86b-vdW, for the relaxed crystal, in its magnetic order and averaged over that order's domains."], "in_general": "The harmonic frequencies at the zone centre of the primitive cell are calculated in the ground state's own method and magnetic order, for a metal or an insulator. They leave out the longitudinal shift, anharmonicity and the rest of the zone, so they can't show that a crystal is stable. Against 15 or more crystals' measurements, r²SCAN's and HSE06's highest frequency was typically 2 or 3% off, more if soft. Our DFT code gives the force constants, or VASP the forces on displaced atoms, from which our own scripts take them. The scripts impose the crystal's symmetry and the acoustic sum rule, and find the modes."}, "notes": ["VASP calculated the vibrations at Γ from displacements in optB86b-vdW, for the relaxed crystal, in its magnetic order and averaged over that order's domains."], "structure": {"cell": {"a": 4.12}, "sites": [["Rb", "1a", 0, 0, 0], ["Co", "1b", 0.5, 0.5, 0.5], ["F", "3c", 0, 0.5, 0.5]], "relaxed_in": "optB86b-vdW", "starting_structure": "a calculated one from the Materials Cloud three-dimensional crystals database, as copied in the data set Massive Atomic Diversity"}, "values": {"lowest_optical_vibration_at_Γ_in_cm⁻¹": 125, "highest_vibration_at_Γ_without_the_longitudinal_shift_in_cm⁻¹": 369}, "notes_on_the_results": {"notes": ["Optical vibrations at Γ in cm⁻¹, each with the element that has the largest share of its kinetic energy: 125 (×3, 56% Rb), 193 (×3, 100% F), 221 (×3, 72% F), 369 (×3, 87% F). In a polar crystal these are the transverse frequencies.", "Each element's frequency in cm⁻¹, if one of its atoms moved in every primitive cell, all in step, with the other atoms held, as a root mean square over sites and directions: Rb 98, Co 190 and F 253. The root mean square of all the frequencies at Γ, with the three acoustic ones as zero, is 218 cm⁻¹."]}, "run_times": {"this_calculation": ["VASP, optB86b-vdW forces in one displaced cell for Γ phonons, 4 runs (10 atoms, 7×7×7 k-mesh, spin-polarised): 5.8 to 18 min each on 16 vCPUs, summing to 50 min."]}}